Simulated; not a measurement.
{"material": "amorphous Si₇₈Zr₂₂ oxynitride with 21% N", "nominal_atomic_percent": {"N": 13.53, "O": 50.89, "Si": 27.76, "Zr": 7.83}, "how_its_cells_were_made": "The learned potential PET-MAD-S 1.6 cooled 6 melts of about 103 atoms (starting temperature 4000 to 4500 K) at 88 to 98 K/ps, with its pressure corrected to DFT's, to 45% of their starting temperature, and then to 300 K in a few ps. VASP, in r²SCAN+rVV10 without spin, then relaxed each glass's atoms and volume at 0 K. Springs kept the hot anions from pairing. So fast a quench leaves more disorder than a real glass has, and the composition may really crystallise or unmix.", "cell": "Number 6 of 6. One cell's values scatter about the glass's.", "atoms_in_the_cell": {"N": 14, "O": 53, "Si": 29, "Zr": 8}, "structure": {"method": "A learned potential's quench, last relaxed in r²SCAN+rVV10 by our DFT code.", "cubic_cell_side_angstrom": 10.949, "positions_angstrom": {"N": [[0.63, 5.89, 5.86], [4.63, 3.11, 1.3], [2.72, 4.75, 7.88], [0.0, 5.6, 0.09], [2.41, 3.47, 10.39], [6.91, 8.1, 0.34], [3.14, 5.37, 1.36], [5.83, 5.75, 5.61], [4.64, 7.36, 0.56], [9.35, 10.78, 8.03], [9.1, 9.13, 5.39], [4.79, 4.93, 10.1], [2.06, 8.16, 5.01], [5.06, 1.43, 10.18]], "O": [[1.9, 0.27, 4.78], [9.98, 3.89, 7.02], [7.95, 5.56, 10.01], [8.8, 10.0, 10.74], [2.48, 0.83, 0.48], [9.43, 7.51, 0.02], [1.59, 2.69, 5.75], [8.17, 3.12, 2.55], [7.6, 4.33, 4.95], [9.48, 0.98, 1.67], [6.71, 1.3, 1.42], [4.68, 10.09, 0.55], [10.51, 0.92, 10.03], [5.58, 3.23, 6.58], [0.09, 9.2, 9.62], [3.23, 10.68, 9.33], [6.1, 5.57, 2.82], [3.03, 9.65, 7.14], [10.5, 3.3, 1.16], [10.94, 1.78, 3.77], [1.97, 2.97, 2.01], [3.79, 3.55, 3.83], [6.98, 7.88, 6.83], [8.34, 0.78, 3.72], [1.77, 6.06, 3.37], [4.21, 7.52, 3.44], [8.77, 8.8, 2.29], [10.77, 6.16, 8.39], [7.28, 4.68, 7.84], [4.13, 9.96, 4.26], [3.19, 5.43, 5.5], [10.58, 0.74, 6.06], [2.15, 7.31, 7.49], [4.86, 6.51, 7.95], [4.13, 1.42, 5.5], [10.59, 7.54, 3.77], [9.29, 3.48, 9.57], [6.87, 3.46, 10.72], [2.75, 6.57, 9.8], [1.72, 7.7, 0.75], [10.6, 10.16, 3.46], [4.99, 8.83, 9.23], [0.9, 2.5, 8.69], [3.66, 1.09, 2.93], [0.38, 9.27, 6.84], [10.39, 4.81, 3.11], [5.34, 10.8, 7.61], [7.46, 2.31, 8.48], [3.5, 2.37, 7.97], [9.06, 6.45, 6.48], [7.79, 7.07, 4.35], [8.53, 5.32, 1.38], [4.6, 8.13, 5.93]], "Si": [[3.74, 4.15, 0.25], [2.33, 3.26, 8.72], [9.38, 4.07, 2.12], [0.81, 1.42, 5.13], [2.11, 5.86, 6.69], [3.06, 6.88, 0.5], [4.17, 9.9, 8.28], [10.28, 5.5, 6.97], [5.88, 2.3, 0.41], [9.92, 10.38, 9.59], [3.5, 2.61, 2.49], [5.35, 8.73, 10.86], [6.91, 5.69, 4.25], [10.0, 10.18, 6.59], [9.3, 5.85, 0.0], [9.65, 8.85, 3.7], [1.85, 8.69, 6.64], [0.94, 6.91, 4.49], [7.73, 3.89, 9.29], [3.84, 0.31, 10.71], [5.58, 7.09, 6.62], [3.86, 5.71, 8.91], [8.45, 8.68, 0.66], [3.47, 0.45, 4.41], [9.93, 0.64, 3.22], [8.26, 7.69, 5.84], [8.03, 1.53, 2.28], [3.72, 8.47, 4.62], [6.68, 4.41, 6.36]], "Zr": [[9.84, 2.16, 8.19], [0.98, 4.89, 1.75], [5.54, 1.69, 8.15], [0.95, 2.07, 0.11], [6.27, 6.02, 0.57], [0.6, 7.3, 9.91], [3.52, 3.26, 5.96], [3.85, 5.63, 3.45]]}}, "density": {"method": "The volume that VASP's r²SCAN+rVV10 gave after the learned potential's quench.", "known_error": "It was 4% from the measured density (root mean square) in 45 oxide glasses and dense films.", "g_per_cm3": 3.27}, "thermal_conductivity": {"method": "Calculated by the harmonic theory of Allen and Feldman, in r²SCAN+rVV10 without spin, by our plane-wave PAW DFT code. That relaxed the cell's atoms again at its volume, to 0.003 eV/Å, and found its force constants by perturbation theory, at 500 eV and Γ. They were interpolated to 4×4×4 wavevectors, with the long-ranged forces of the Born charges. A mode's diffusivity sums its couplings to the others by the heat flux, and we gave that sum's delta function a Gaussian's standard deviation of 1.5 meV, which is four spacings of the lower half of the modes. The modes have Bose–Einstein statistics, and the structure is frozen at every temperature. Anharmonicity, the long free paths of sound waves, any electrons' heat and a film's interfaces are left out.", "known_error": "It usually reads low, and it failed its check on films. For about 55 bulk oxide glasses at room temperature, it gave a median 0.8 of the measured value, and 0.65 to 1.1 for eight in ten. About a quarter of those were measured as diffusivities, which we multiplied by our own heat capacities. For 19 oxide and nitride films the median was 0.8 too, but that range was 0.5 to 1.6, and it predicted the changes between one laboratory's films no better than assuming none. In–Zn and In–Ga–Zn oxides read 0.45 to 0.75, and no oxide of Hf or Zr could be checked. Other temperatures are nearly unchecked, and the cold values can be much lower still, as Si₃N₄'s was at 100 K.", "at_300_k_w_per_m_k": 0.848, "along_x_y_and_z_at_300_k_w_per_m_k": [0.855, 0.901, 0.788], "by_temperature_w_per_m_k": {"100 K": 0.384, "150 K": 0.556, "200 K": 0.682, "250 K": 0.776, "300 K": 0.848, "400 K": 0.948, "500 K": 1.01, "600 K": 1.05}}, "dielectric_response": {"method": "Perturbation theory in r²SCAN+rVV10 by our DFT code, on a shifted 2×2×2 mesh, with the ions' part from the harmonic modes at Γ. One soft mode can dominate that part in a cell.", "known_error": "These weren't themselves checked against measurements. In 356 oxide cells both constants were a median 2% above those of a method in VASP, whose static constant erred by about 25% against measured oxides. That one was 1.6 to 1.8 times too high for five of nine films with much La or Zr, and only 0.4 to 0.6 of the four highest measured constants, those of Nb₂O₅, SrTa₂O₆, LaLuO₃ and a bismuth borate.", "electronic_dielectric_constant": 3.19, "static_dielectric_constant": 8.11, "mean_born_charges_e": {"N": -2.26, "O": -1.91, "Si": 3.33, "Zr": 4.52}}, "run_times": ["r²SCAN+rVV10 relaxation, perturbation theory with a field and Allen–Feldman sums in our DFT code (104 atoms): 465 s on 16 vCPUs (AMD EPYC)."]}